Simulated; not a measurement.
{"formula": "NaErO2", "space_group": "C2/c", "property": "point defect", "of": {"defect": "Mg on Er's site", "site": ["Er", "4e", 0, 0.3067, 0.25]}, "method": {"name": "r²SCAN supercell at one k-point, searched from several starting structures in PBEsol, corrected for its size, and set against HSE06's band edges", "program": "VASP 6.6.1, with our DFT code for the band edges and the permittivity, and pydefect 0.10.1 for the correction", "known_error": "Twenty-four acceptors' levels were 0.26 eV from measured ones on average, and mostly too deep, and localised holes were up to 0.8 eV too deep; formation energies were 0.5 eV off for Schottky and Frenkel pairs, nearly all in halides, and a like calculation of neutral oxygen vacancies was 0.8 eV off."}, "notes": ["Aligned by the mean electrostatic potential, HSE06's valence-band top lies 0.73 eV below r²SCAN's, and its conduction-band bottom 0.11 eV above r²SCAN's, whose gap is 5.02 eV with the supercell's settings. The 4f electrons of Er are held in the core, so any band edge, level or trapping that they would bring is left out. Unless it is said below, a deep level stays put while those edges move, so its depth changes by that edge's shift.", "The remaining notes are on the crystal's structure and ground state.", "Er is calculated as trivalent, with its 4f electrons held in the core, so their moment and levels are left out. Its PAW file is pslibrary's, regenerated with an added f projector that was set by agreement with VASP.", "The gap in r²SCAN is usually too narrow, but the 4f levels that are left out, above all Pr's and Tb's, can really lie inside a wide gap, and make the real one narrower still."], "caution": "Some of these results are doubtful; see the notes after them.", "values": {"host_band_gap_eV": 5.87, "stable_charges": [0, -1], "further_charges_may_be_stable": true, "transition_levels": [{"charges": "0/-1", "above_valence_band_eV": 1.18, "below_conduction_band_eV": 4.69, "kind": "hole localised at the defect"}], "formation_energy_with_fermi_level_at_valence_band_top_eV": {"+1": 1.4, "0": 1.26, "-1": 2.44}, "formation_energy_with_fermi_level_in_mid_gap_eV": -0.5, "growth_for_these_energies": {"favours_the_defect": "most", "chemical_potentials_from_elements_at_0_K_eV": {"Mg": -4.85, "Er": -8.81}, "in_equilibrium_with": ["O₂ gas at 1000 K and 1 bar", "solid Na₂O from the Materials Project", "solid MgO from the Materials Project"]}, "unpaired_electrons_outside_4f_shells": {"0": 1, "-1": 0}, "capture_of_a_carrier": {"charge_before": 0, "captures": "electron", "zero_phonon_line_eV": 4.69, "relaxation_energy_eV": 1.28, "mean_phonon_energy_meV": 46, "huang_rhys_factor": 28.1, "classical_barrier_to_nonradiative_capture_eV": 2.28, "emission_peak_if_radiative_eV": 3.41, "emission_width_at_300_K_eV": 0.68}}, "structure": {"cell": {"a": 6.565, "b": 13.037, "c": 5.847, "beta": 122.92}, "sites": [["Na", "4e", 0, 0.0557, 0.25], ["Na", "4e", 0, 0.8198, 0.25], ["Er", "4e", 0, 0.3067, 0.25], ["Er", "4e", 0, 0.5672, 0.25], ["O", "8f", 0.2056, 0.4365, 0.2082], ["O", "8f", 0.2296, 0.3119, 0.7099]], "relaxed_in": "r²SCAN", "starting_structure": "a measured one from the Crystallography Open Database"}, "ground_state": {"method": "r²SCAN", "program": "our DFT code", "energy_above_hull_meV_per_atom": 0, "magnetic_order_without_4f_moments": "none"}, "notes_on_the_results": {"notes": ["Charges from +1 to −1 were calculated, in a supercell of 64 atoms whose images lie 9.8 Å apart. There, at one mean-value k-point, away from Γ, VASP relaxed ten defect structures with PBEsol, and then, with r²SCAN, the best at each charge that the defect held. A relaxation stops, often at its first step in the second functional, once it is predicted to gain under 4 meV more in the first or 8 meV in the second, and that gain is counted. One that runs out of steps may have up to 50 meV left. The size correction (after Kumagai and Oba) uses a static permittivity of 10.8 to 19.1 by axis. Of two sites it is on the one that is lowest at a charge of −1, by 0.05 eV in PBEsol. Its other charges were started only there, and on another site its levels may differ.", "At the level (0/−1) the hole is localised on a single O (one with 2 Er, 1 Mg and 3 Na neighbours). Its energy is taken from the orbital that it empties, in the distorted cell with that orbital filled, since r²SCAN would spread it out, and moves with the valence-band top from r²SCAN to HSE06. It isn't known whether the defect can turn positive, since no starting structure put a second hole into the first one's distortion.", "At a charge of −1, it has 6 O at 2.19 to 2.34 Å, where Er had 6 O at 2.26 Å. At a charge of 0 the defect has the localised hole. 79% of its orbital is on one O. The O's 2 bonds to Er, of 2.22 to 2.26 Å, lengthen by 0.22 Å, its bond to Mg, of 2.33 Å, hardly changes, and its 3 bonds to Na, of 2.34 to 2.46 Å, lengthen by between 0.04 and 0.07 Å.", "At a charge of +1 it or the atoms near it can rearrange, but the best such structure that was found misses being stable by 0.14 eV where it comes nearest: it has 6 O at 2.02 to 2.32 Å, where Er had 6 O at 2.26 Å, and lies 0.4 Å off the site, and 2 O atoms have moved 0.7 to 0.8 Å towards the defect's site, and two O have formed a bond of 1.56 Å.", "At a charge of 0 the defect can capture an electron from the conduction-band bottom, which frees 4.69 eV. The atoms then move, by 2.9 amu^½ Å in mass-weighted distance, and give 1.28 eV to phonons, so the emission peaks at 3.41 eV. Of that relaxation, 0.48 eV is the correction for the cell's size, mostly for the ions' polarisation beyond it. The motion and its forces are only those within the cell. By the forces that set off that motion, the phonons' mean energy is 46 meV, and so the Huang–Rhys factor is 28. That makes the band 0.57 eV wide at half its height in the cold, and 0.68 eV at 300 K. The two states' parabolas cross 2.3 eV up, which is the classical barrier to capture without light. Any error in HSE06's gap passes into these energies. Stiff modes rule the phonons' mean energy, so the Huang–Rhys factor is a lower bound. In our tests in GaN, this method's emission peaks were 0.15 to 0.9 eV too low.", "By this method a hole also traps itself in the perfect crystal, by 0.55 eV, so no more than the rest of its depth binds it to the defect.", "O₂ is taken as no richer than at 1000 K and 1 bar, and all else is at 0 K. With the Fermi level less than 3.43 eV below the conduction-band bottom its energy is below zero, so it would form until it had pushed the Fermi level back.", "Only the nearest neighbours are listed, so longer bonds may be left out. HSE06 often makes so wide a gap too narrow, by a few tenths of an eV or, in the widest, by over 2 eV, so levels may lie further from one edge or both than is given, and one just inside the true gap may be missed. The edges' error also passes into the formation energies of charged states, and of those with a shallow or localised carrier."]}, "run_times": {"this_property": ["Our DFT code, r²SCAN single point (16 atoms, 48 k-points): 14 s on 4 vCPUs (AMD EPYC).", "Our DFT code, HSE06 single point with band energies (16 atoms, 36 k-points, bands at 2 k-points): 74 s on 16 vCPUs (AMD EPYC).", "Our DFT code, r²SCAN single point with band energies (16 atoms, 90 k-points, bands at 4 k-points): 19 s on 4 vCPUs (AMD EPYC).", "Our DFT code, r²SCAN DFPT Γ-point phonons, permittivity and Born charges with their ground state (16 atoms, 48 k-points, 576-point k-mesh for the field's response in a reduced basis): 6.7 min on 16 vCPUs (AMD EPYC).", "pydefect, finite-size charge corrections, 17 runs: 2 to 4 s each on 4 vCPUs, summing to 42 s.", "Its runs, timed or not, include those on the perfect crystal, and any on an element, but not those behind its hull of competing phases."]}}